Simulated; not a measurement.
{"formula": "Ni2CoTeO6", "space_group": "R3", "property": "lattice thermal conductivity", "of": {"temperature_K": 600}, "method": {"name": "the phonons' Boltzmann equation with three-phonon, four-phonon and isotope scattering but none by spins, and wave-like tunnelling between branches, on forces from r²SCAN+U", "program": "The DFT code, phono3py 4.13 and FourPhonon 1.3, with our own scripts for the force constants", "known_error": "In our test of r²SCAN near 300 K on 44 crystals that are bonded in three dimensions, it lay typically 13% above single crystals' measured values and 50% above polycrystals', and one in ten was off by a factor of 2. None of those was a metal or a magnet, or held hydrogen."}, "notes": ["The crystal is taken as perfectly ordered, and any mixing of its elements on one kind of site, as in a solid solution, would usually lower the conductivity, and greatly if their masses differ widely.", "The conductivity is a mean over directions, for the perfect lattice as it is at 0 K, whether or not that survives to this temperature.", "The force constants were fitted to the forces in 70 randomly displaced supercells, with Born charges found by perturbation theory with PBEsol+U, on the crystal as relaxed in that, with a U of 3.32 eV on Co and 6.2 eV on Ni.", "The forces are those of the antiferromagnetic state that was calculated, at 0 K. Heat that the spins carry is left out, and so is their scattering of phonons. That scattering would lower the lattice's part, above all where the spins are disordered. In our test at 300 K, MnF₂, MnO and MnTe, and NiO and Fe₂O₃ with a U, came out at 0.7 to 1.4 times their measured conductivities, but Cr₂O₃ at 3.4 times.", "The strongest bonds set the cubic forces' share, which says little of a loosely held atom.", "The carriers' medians are weighted by the heat that each mode carries, and that of the free path needn't be the product of the other two. These medians follow whichever modes still carry the heat, so more scattering can raise them.", "Branches are counted from the lowest at each wavevector.", "The phonons' mesh has 1,089 wavevectors, and a listed mode's share of the heat is that of all its equivalent wavevectors together. The modes nearest Γ also stand for the longer waves that the mesh misses, so their shares, and those of the lowest frequencies, depend on the mesh.", "Tunnelling between branches is in the conductivity, and is left out of the shares of the heat and of the medians.", "An element's sites are numbered in the order in which the structure lists them.", "The heat capacity and the diffusivity too are the vibrations' alone.", "Wavevectors q are in the reciprocal axes of the conventional cell.", "The values leave out spin–orbit coupling.", "The remaining notes are on the crystal's structure and ground state.", "In our tests on oxides, the gap in r²SCAN with a U missed measured ones by 0.5 eV on average, and was about as often too wide as too narrow.", "r²SCAN+U can choose the wrong magnetic order, or give one to a crystal that really has none."], "values": {"conductivity_W_per_m_K": 5.1, "conductivity_by_axis_W_per_m_K": {"a": 5.1, "b": 5.1, "c": 4.9}, "isotopically_pure_conductivity_W_per_m_K": 5.1, "conductivity_in_100_nm_grains_W_per_m_K": 3.6, "conductivity_by_axis_within_one_100_nm_grain_W_per_m_K": {"a": 3.7, "b": 3.7, "c": 3.5}, "frequency_below_which_heat_is_carried_in_100_nm_grains_cm-1": {"50%": 90, "90%": 177}, "percent_of_heat_by_the_lowest_three_branches_in_100_nm_grains": 85, "lattice_thermal_diffusivity_mm2_per_s": 1.4, "isochoric_heat_capacity_MJ_per_m3_K": 3.63, "heat_carriers": {"median_free_path_nm": 26, "median_speed_km_per_s": 3.4, "median_lifetime_ps": 6.5, "percent_of_heat_capacity_that_carries_half_the_heat": 0.56}, "frequency_below_which_heat_is_carried_cm-1": {"50%": 71, "90%": 152}, "percent_of_heat_by_frequency_cm-1": {"0 to 40": 20, "40 to 60": 20, "60 to 80": 16, "80 to 100": 14, "100 to 120": 13, "120 to 140": 5, "140 to 160": 3, "160 to 180": 2, "180 to 200": 2, "over 200": 5}, "percent_of_heat_by_branch": {"1": 20, "2": 41, "3": 28, "4": 2, "5": 1, "6": 1, "7 to 30": 6}, "modes_that_carry_the_most_heat": [{"branch": 3, "at": "q = (1/11, 0, 0)", "equivalent_wavevectors": 6, "frequency_cm-1": 47, "speed_km_per_s": 6.8, "lifetime_ps": 19, "percent_of_heat": 6.6}, {"branch": 2, "at": "q = (1/11, 0, 0)", "equivalent_wavevectors": 6, "frequency_cm-1": 24, "speed_km_per_s": 3.6, "lifetime_ps": 62, "percent_of_heat": 5.9}, {"branch": 2, "at": "q = (1/11, 0, 1/3)", "equivalent_wavevectors": 6, "frequency_cm-1": 38, "speed_km_per_s": 3.6, "lifetime_ps": 49, "percent_of_heat": 4.8}, {"branch": 3, "at": "q = (0, 0, 1/3)", "equivalent_wavevectors": 2, "frequency_cm-1": 51, "speed_km_per_s": 6.2, "lifetime_ps": 27, "percent_of_heat": 3.6}, {"branch": 2, "at": "q = (0, 1/11, 1/3)", "equivalent_wavevectors": 6, "frequency_cm-1": 38, "speed_km_per_s": 3.6, "lifetime_ps": 34, "percent_of_heat": 3.3}, {"branch": 3, "at": "q = (1/11, 0, 1/3)", "equivalent_wavevectors": 6, "frequency_cm-1": 68, "speed_km_per_s": 6.2, "lifetime_ps": 7.1, "percent_of_heat": 2.1}, {"branch": 1, "at": "q = (1/11, 0, 0)", "equivalent_wavevectors": 6, "frequency_cm-1": 23, "speed_km_per_s": 3.4, "lifetime_ps": 22, "percent_of_heat": 1.9}, {"branch": 3, "at": "q = (1/11, 1/11, 0)", "equivalent_wavevectors": 6, "frequency_cm-1": 80, "speed_km_per_s": 6.5, "lifetime_ps": 6.6, "percent_of_heat": 1.7}], "heat_capacity_weighted_anharmonic_linewidth_percent_of_frequency": 3.2, "cubic_forces_at_classical_thermal_displacements_percent_of_harmonic": 20, "four_phonon_percent_of_heat_carrying_phonons_scattering": 8, "tunnelling_percent_of_conductivity": 8}, "structure": {"cell": {"a": 5.141, "c": 13.855}, "sites": [["Ni", "3a", 0, 0, 0], ["Ni", "3a", 0, 0, 0.4914], ["Co", "3a", 0, 0, 0.2054], ["Te", "3a", 0, 0, 0.6925], ["O", "9b", 0.0029, 0.7087, 0.6014], ["O", "9b", 0.028, 0.3372, 0.7619]], "relaxed_in": "r²SCAN+U (U = 2.4 eV on Ni and 2.3 eV on Co)", "starting_structure": "a calculated one from the Alexandria database"}, "ground_state": {"method": "r²SCAN+U", "program": "dft", "energy_above_hull_meV_per_atom": 0, "magnetic_order": "antiferromagnetic"}, "notes_on_the_results": {"notes": ["The conductivity would be 8% higher without four-phonon scattering, and unchanged in the relaxation-time approximation.", "Our own correction for the longest sound waves, which phono3py's mesh samples poorly, gives 13% of the conductivity.", "The grains' walls are taken to scatter every phonon. The conductivity in grains includes 0.39 W/(m K) of tunnelling, which was calculated again with the walls' scattering added to the modes' widths. The values by axis within one grain include tunnelling.", "Tunnelling isn't calculated again for the mean values without four-phonon scattering and with one isotope of each element, but is held at 0.39 W/(m K).", "By the fitted force constants, the lowest optical mode at Γ is 156 cm⁻¹, moving the atoms mostly along c, with 57% of its kinetic energy on Co, 27% on Ni (16% on Ni2 and 11% on Ni1) and 10% on Te; and the lowest mode of the waves that double the cell, at q = (0, 0, 3/2), is 101 cm⁻¹, moving the atoms mostly perpendicular to c, with 45% of its kinetic energy on Te, 27% on Ni (23% on Ni1) and 22% on O (13% on O2). A mode can be low because its atoms are heavy, so these shares needn't show which atom is held most loosely.", "A separate calculation of its harmonic spectrum, by frozen waves, found no imaginary mode at its own wavevectors."]}, "run_times": {"this_property": ["Drawing of randomly displaced supercells: 2 s on 4 vCPUs (AMD EPYC).", "r²SCAN+U single point, 74 runs (spin-polarised): from 20 s (60 atoms, 6 k-points) to 91 s (100 atoms, 6 k-points) on 16 vCPUs (AMD EPYC), summing to 61 min.", "PBEsol+U single point, 4 runs (20 atoms, spin-polarised): from 8 s (32 k-points, light settings) to 15 s (49 k-points) on 4 vCPUs (AMD EPYC), summing to 47 s.", "PBEsol+U single point (20 atoms, 242 k-points, spin-polarised): 14 s on 16 vCPUs (AMD EPYC).", "PBEsol+U search for the lowest filling of the orbitals, 2 runs (20 atoms, 16 k-points, spin-polarised, light settings): 7 to 64 s each on 4 vCPUs (AMD EPYC).", "PBEsol+U relaxation (20 atoms, 49 k-points, spin-polarised, 6 steps): 14 s on 16 vCPUs (AMD EPYC).", "PBEsol+U single point with band energies, 2 runs (20 atoms, 242 k-points, spin-polarised): 15 s (bands at 11 k-points) and 26 s (bands at 47 k-points) on 16 vCPUs (AMD EPYC).", "PBEsol+U DFPT permittivity and Born charges with their ground state (20 atoms, 81 k-points, 200-point k-mesh for the field's response in a reduced basis, spin-polarised): 4.2 min on 16 vCPUs (AMD EPYC).", "phono3py and FourPhonon, phonon Boltzmann transport with three-phonon scattering and randomly sampled four-phonon processes, after a fit of force constants to given forces (10 atoms, 1,089 three-phonon q-points): 6.2 min on 16 vCPUs (AMD EPYC).", "Together these used 19 vCPU-hours."]}}